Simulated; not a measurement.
{"formula": "MnGa4", "space_group": "Im-3m", "property": "the elastic constants, and the bulk, shear and Young's moduli, in HSE06+D3", "method": {"name": "small strains in HSE06, starting from the crystal as relaxed in HSE06+D3", "program": "dft", "run_in": "HSE06+D3", "in_general": "The crystal is relaxed in HSE06, with D3 dispersion if its ground state is in HSE06+D3 or has layers, chains or molecules, and strained slightly along each independent direction, in its magnetic order. Each cell's atoms are relaxed on a coarse k-mesh, and r²SCAN's change of stress on a fine one corrects for that, except in magnetic, correlated or nearly gapless insulators. The moduli are Hill's means at 0 K. The DFT code relaxes the crystal and each strained cell's atoms, and gives the stresses. Our own scripts combine them and fit the constants.", "caveats": ["Those differ slightly, which adds to the error of any difference between the runs, and can by itself fail a check."]}, "caution": "Some of these results are doubtful; see the notes after them.", "values": {"bulk_modulus_in_HSE06+D3_in_GPa": 81, "shear_modulus_in_HSE06+D3_in_GPa": 67, "Young's_modulus_in_HSE06+D3_in_GPa": 158}, "structure": {"cell": {"a": 5.561}, "sites": [["Mn", "2a", 0, 0, 0], ["Ga", "8c", 0.25, 0.25, 0.25]], "relaxed_in": "HSE06+D3", "starting_structure": "a calculated one from the Materials Project"}, "notes_on_the_results": {"notes": ["The DFT code strained the relaxed crystal in HSE06+D3. Its largest moment is 2.64 μB. Its stresses are corrected for a coarse k-mesh by runs of r²SCAN+rVV10. r²SCAN+rVV10 has next to no gap there, so a second coarse mesh checks that correction. HSE06 is poor for d metals. In a magnetic alloy or element, HSE06+D3 has several states of the d orbitals, and one of lower symmetry may lie below this one. In our tests in HSE06 one did in four of eight such metals, by 0.04 to 0.21 eV per atom.", "Elastic constants in GPa (atoms relaxed under strains of about 2%): C₁₁ = 162, C₁₂ = 39.9, C₄₄ = 71.3.", "A polycrystal, by Hill's mean: bulk modulus 80.7 GPa, shear modulus 67.1 GPa, Young's modulus 158 GPa, Poisson's ratio 0.17.", "With 125 k-points on the coarse mesh in place of 54, the bulk and shear moduli are 79.9 and 64.7 GPa, and single strains' stiffnesses move by up to 4%.", "Held at HSE06+D3's lattice and not its own, and with its atoms relaxed, r²SCAN+rVV10 gives a bulk modulus of 89.3 GPa and a shear modulus of 67.5 GPa."], "on_the_method": {"caveats": ["The DFT code strained the relaxed crystal in HSE06+D3. Its largest moment is 2.64 μB. Its stresses are corrected for a coarse k-mesh by runs of r²SCAN+rVV10.", "With 125 k-points on the coarse mesh in place of 54, the bulk and shear moduli are 79.9 and 64.7 GPa, and single strains' stiffnesses move by up to 4%.", "r²SCAN+rVV10 has next to no gap there, so a second coarse mesh checks that correction. HSE06 is poor for d metals. In a magnetic alloy or element, HSE06+D3 has several states of the d orbitals, and one of lower symmetry may lie below this one. In our tests in HSE06 one did in four of eight such metals, by 0.04 to 0.21 eV per atom."]}}, "run_times": {"this_calculation": ["r²SCAN+rVV10 relaxation in a fixed cell for the elastic constants, 3 runs (10 atoms, 11×11×11 k-mesh, spin-polarised, 1 step): 35 s to 2.0 min each on 16 vCPUs (Intel Xeon), summing to 3.5 min.", "HSE06+D3 relaxation in a fixed cell for the elastic constants, 3 runs (10 atoms, 54 k-points, spin-polarised, 1 step): 61 s to 1.9 min each on 16 vCPUs, summing to 4.2 min.", "r²SCAN+rVV10 single point for the elastic constants, 5 runs (10 atoms, spin-polarised): from 9 s (54 k-points) to 14 s (5×5×5 k-mesh) on 4 vCPUs (Intel Xeon), summing to 59 s.", "r²SCAN+rVV10 single point for the elastic constants, 3 runs (10 atoms, 11×11×11 k-mesh, spin-polarised): 15 to 65 s each on 16 vCPUs, summing to 2.1 min.", "HSE06+D3 single point for the elastic constants, 2 runs (10 atoms, 5×5×5 k-mesh, spin-polarised): 3.2 to 8.2 min each on 16 vCPUs (Intel Xeon).", "Together these used 5.7 vCPU-hours."]}}